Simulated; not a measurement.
{"formula": "HfNI", "space_group": "R-3m", "property": "refractive index and optical absorption", "method": {"name": "r²SCAN with spin–orbit coupling, by independent particles, with the shift that would give HSE06's gap without the coupling, and without excitons, local fields or phonons", "program": "dft", "known_error": "In our tests it missed 15 measured gaps of compounds of Tl, Pb or Bi by 0.4 eV on average, mostly too low, and eight refractive indices were 4% too high."}, "notes": ["Each transition is smeared by 0.1 eV, which limits how well an onset is placed.", "Local fields would lower the index and the absorption most for light polarised perpendicular to its layers. In our tests on four layered semiconductors, that index less the one within the layers was 0.2 to 0.6 too high, so a large birefringence may be half the real one, and a small one many times too small or of the wrong sign.", "The onsets share the error of HSE06's gap. In our tests on 150 semiconductors to which it gave 1 to 4 eV, HSE06 missed the measured gap by 0.3 eV on average, and was up to about 1 eV too narrow in ionic ones.", "The remaining notes are on the crystal's structure and ground state.", "A real form can lie above another if it is made at high pressure or temperature. DFT can also misrank two forms, as r²SCAN puts rutile above anatase, and hcp Co above bcc.", "The gap in r²SCAN+rVV10 is typically 20 to 30% too narrow, by our tests.", "With spin–orbit coupling a gap in r²SCAN+rVV10 is usually too narrow, so it needn't be nearer the real one than the gap without."], "caution": "The crystal's structure or ground state is in some doubt; see the notes after the results.", "values": {"refractive_index_at_long_wavelengths": 2.57, "electronic_permittivity": 6.59, "refractive_index_at_589_nm": 2.71, "refractive_index_at_589_nm_by_polarisation": {"across c": 2.71, "along c": 2.72}, "birefringence_at_long_wavelengths": 0.033, "birefringence_at_589_nm": 0.013, "abbe_number": null, "onset_of_direct_absorption_at_1_per_μm_eV": 2.8, "onset_above_band_gap_eV": 1.44, "onset_of_direct_absorption_at_10_per_μm_eV": 3.55, "direct_absorption_at_589_nm_per_μm": 0, "efficiency_of_an_ideal_solar_cell_0.5_μm_thick_by_direct_absorption_percent": 3.2}, "structure": {"cell": {"a": 3.688, "c": 31.475}, "sites": [["Hf", "6c", 0, 0, 0.2068], ["N", "6c", 0, 0, 0.1392], ["I", "6c", 0, 0, 0.3901]], "relaxed_in": "r²SCAN+rVV10", "starting_structure": "a calculated one from the Materials Project"}, "ground_state": {"method": "r²SCAN+rVV10", "program": "dft", "energy_above_hull_meV_per_atom": 40, "magnetic_order": "none"}, "notes_on_the_results": {"notes": ["Every transition is moved up by 0.47 eV, which without the coupling would make the least direct gap 2.99 eV, as in HSE06. The coupling narrows r²SCAN's least direct gap by 0.41 eV, to 2.11 eV, which the shift makes 2.58 eV. It narrows r²SCAN's band gap by 0.40 eV, and the same change turns the 1.75 eV in HSE06 into 1.35 eV.", "Some polarisation reaches 1 per μm at 2.76 eV, and at 3.05 eV all of them do, a spread of 0.29 eV. By axis, it is first reached at 2.76 eV across c and 3.05 eV along c.", "Up to 10 eV, the mean ε₂, smoothed, has peaks of 10 at 6.2 eV and 10 at 7.6 eV.", "The mean index rises by 0.1388 from 656 to 486 nm, for an Abbe number of 12.3, which doesn't count, since the crystal absorbs at or near those wavelengths.", "Sunlight (AM1.5G) offers 34.6 mA/cm² above the band gap of 1.35 eV, of which a film 500 nm thick on a mirror, with no reflection at its front, absorbs 3.5 by direct transitions. With only the radiative loss of a perfect absorber with that gap, a film's efficiency would be 3.2%. With so indirect a gap a real film also absorbs with a phonon's help, as silicon does, and could be far more efficient.", "Without the coupling, by the same functional and shift, absorption would reach 1 per μm at 3.16 eV, which is 1.41 eV above its band gap of 1.75 eV; the spread between polarisations would be 0.09 eV; the index at 589 nm would be 2.70; a film's efficiency would be 1.6%.", "The remaining notes are on the crystal's structure and ground state.", "The crystal lies 40 meV per atom above another structure of this formula, one built by analogy with a form of ZrNI, in space group Pmmn."]}, "run_times": {"this_property": ["r²SCAN single point, 2 runs (6 atoms): 10 s (100 k-points) and 11 s (432 k-points) on 4 vCPUs (AMD EPYC).", "r²SCAN single point with band energies, 3 runs (6 atoms, 100 k-points): from 6 s (bands at 19 k-points) to 10 s (bands at 61 k-points) on 4 vCPUs (AMD EPYC), summing to 24 s.", "HSE06 single point with band energies (6 atoms, 128 k-points, bands at 1 k-point): 72 s on 16 vCPUs (Intel Xeon).", "r²SCAN+SOC single point with band energies (6 atoms, 100 k-points, with a search for the band edges over many further k-points): 11 s on 16 vCPUs (AMD EPYC).", "r²SCAN+SOC single point with independent-particle optics (6 atoms, 196 k-points, 12,544-point k-mesh for the optics, 70 empty bands): 40 min on 16 vCPUs (AMD EPYC).", "r²SCAN single point with independent-particle optics (6 atoms, 196 k-points, 12,544-point k-mesh for the optics, 35 empty bands): 1.8 min on 16 vCPUs (AMD EPYC).", "r²SCAN single point with independent-particle optics (6 atoms, 128 k-points, 35 empty bands): 4.0 min on 4 vCPUs (AMD EPYC).", "Together these used 12 vCPU-hours."]}}